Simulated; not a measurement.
{"series": "Responses to fields and strains: GaN with n Zn on cation sites and n Ge on cation sites, in a cell of 48 formula units, stress-free", "what_changes": "the number n", "about": "These values are gathered from the members' own records, and the series may have further members that aren't given here. A pair of members is compared in the methods that have both. The methods disagree on it if two put it in opposite orders, each by more than any stated margin, and it's otherwise too close to tell if one is within that margin. Signs are counted likewise. A percentage is null where the mean size is within the margin. Agreement between methods doesn't show that they're right.", "quantities": [{"quantity": "the wurtzite phase's static permittivity along c", "methods_and_checks": ["DFT, for one domain at 0 K, from structures that the learned potential PET-MAD proposed. Each functional has its own relaxations. Against measurements, the static permittivity of stress-free cells in r²SCAN+rVV10 had errors of +0 to +1% (2 values) in GaN."], "members": [{"member": "n = 0 (Ga48N48)", "r²SCAN+rVV10": 10.54, "r²SCAN": 10.63, "PBEsol": 11.19, "LDA": 10.7, "HSE06": 10.28}, {"member": "n = 2 (Ga44Zn2Ge2N48)", "r²SCAN+rVV10": 10.65, "r²SCAN": 10.75, "PBEsol": 11.33, "LDA": 10.83, "HSE06": 10.38}, {"member": "n = 4 (Ga40Zn4Ge4N48)", "r²SCAN+rVV10": 10.96, "r²SCAN": 11.07, "PBEsol": 11.71, "LDA": 11.19, "HSE06": 10.66}, {"member": "n = 6 (Ga36Zn6Ge6N48)", "r²SCAN+rVV10": 11.12, "r²SCAN": 11.23, "PBEsol": 11.95, "LDA": 11.39, "HSE06": 10.78}, {"member": "n = 8 (Ga32Zn8Ge8N48)", "r²SCAN+rVV10": 11.1, "r²SCAN": 11.21, "PBEsol": 11.94, "LDA": 11.37, "HSE06": 10.73}, {"member": "n = 12 (Ga24Zn12Ge12N48)", "r²SCAN+rVV10": 11.29, "r²SCAN": 11.4, "PBEsol": 12.26, "LDA": 11.63, "HSE06": 10.83}], "agreement": {"margin": 0.05, "all methods": {"on_each_member's_sign": {"agree": 6, "disagree": 0}, "on_each_pair's_order": {"agree": 13, "disagree": 0, "too_close_to_tell": 2}}, "r²SCAN against r²SCAN+rVV10": {"on_each_member's_sign": {"agree": 6, "disagree": 0}, "on_each_pair's_order": {"agree": 14, "disagree": 0, "too_close_to_tell": 1}, "mean_difference": 0.105, "mean_absolute_difference_as_percent_of_the_mean_size": 1.0, "mean_absolute_difference_in_changes_between_members_as_percent_of_their_mean_size": 2.5}, "PBEsol against r²SCAN+rVV10": {"on_each_member's_sign": {"agree": 6, "disagree": 0}, "on_each_pair's_order": {"agree": 14, "disagree": 0, "too_close_to_tell": 1}, "mean_difference": 0.787, "mean_absolute_difference_as_percent_of_the_mean_size": 7.2, "mean_absolute_difference_in_changes_between_members_as_percent_of_their_mean_size": 40.8}, "LDA against r²SCAN+rVV10": {"on_each_member's_sign": {"agree": 6, "disagree": 0}, "on_each_pair's_order": {"agree": 14, "disagree": 0, "too_close_to_tell": 1}, "mean_difference": 0.242, "mean_absolute_difference_as_percent_of_the_mean_size": 2.2, "mean_absolute_difference_in_changes_between_members_as_percent_of_their_mean_size": 22.8}, "HSE06 against r²SCAN+rVV10": {"on_each_member's_sign": {"agree": 6, "disagree": 0}, "on_each_pair's_order": {"agree": 13, "disagree": 0, "too_close_to_tell": 2}, "mean_difference": -0.333, "mean_absolute_difference_as_percent_of_the_mean_size": 3.0, "mean_absolute_difference_in_changes_between_members_as_percent_of_their_mean_size": 25.3}}}, {"quantity": "the wurtzite phase's e33, in C/m²", "methods_and_checks": ["DFT, for one domain at 0 K, from structures that the learned potential PET-MAD proposed. Each functional has its own relaxations. This quantity wasn't checked against measurements in GaN."], "members": [{"member": "n = 0 (Ga48N48)", "r²SCAN+rVV10": 0.79, "r²SCAN": 0.73, "PBEsol": 0.75, "LDA": 0.81, "HSE06": 0.77}, {"member": "n = 2 (Ga44Zn2Ge2N48)", "r²SCAN+rVV10": 0.78, "r²SCAN": 0.72, "PBEsol": 0.74, "LDA": 0.8, "HSE06": 0.76}, {"member": "n = 4 (Ga40Zn4Ge4N48)", "r²SCAN+rVV10": 0.76, "r²SCAN": 0.68, "PBEsol": 0.72, "LDA": 0.79, "HSE06": 0.72}, {"member": "n = 6 (Ga36Zn6Ge6N48)", "r²SCAN+rVV10": 0.73, "r²SCAN": 0.65, "PBEsol": 0.69, "LDA": 0.76, "HSE06": 0.69}, {"member": "n = 8 (Ga32Zn8Ge8N48)", "r²SCAN+rVV10": 0.72, "r²SCAN": 0.64, "PBEsol": 0.68, "LDA": 0.75, "HSE06": 0.68}, {"member": "n = 12 (Ga24Zn12Ge12N48)", "r²SCAN+rVV10": 0.7, "r²SCAN": 0.63, "PBEsol": 0.66, "LDA": 0.72, "HSE06": 0.67}], "agreement": {"margin": 0.015, "all methods": {"on_each_member's_sign": {"agree": 6, "disagree": 0}, "on_each_pair's_order": {"agree": 11, "disagree": 0, "too_close_to_tell": 4}}, "r²SCAN against r²SCAN+rVV10": {"on_each_member's_sign": {"agree": 6, "disagree": 0}, "on_each_pair's_order": {"agree": 12, "disagree": 0, "too_close_to_tell": 3}, "mean_difference": -0.0717, "mean_absolute_difference_as_percent_of_the_mean_size": 9.6, "mean_absolute_difference_in_changes_between_members_as_percent_of_their_mean_size": 25.8}, "PBEsol against r²SCAN+rVV10": {"on_each_member's_sign": {"agree": 6, "disagree": 0}, "on_each_pair's_order": {"agree": 13, "disagree": 0, "too_close_to_tell": 2}, "mean_difference": -0.04, "mean_absolute_difference_as_percent_of_the_mean_size": 5.4, "mean_absolute_difference_in_changes_between_members_as_percent_of_their_mean_size": 0.0}, "LDA against r²SCAN+rVV10": {"on_each_member's_sign": {"agree": 6, "disagree": 0}, "on_each_pair's_order": {"agree": 12, "disagree": 0, "too_close_to_tell": 3}, "mean_difference": 0.025, "mean_absolute_difference_as_percent_of_the_mean_size": 3.3, "mean_absolute_difference_in_changes_between_members_as_percent_of_their_mean_size": 13.6}, "HSE06 against r²SCAN+rVV10": {"on_each_member's_sign": {"agree": 6, "disagree": 0}, "on_each_pair's_order": {"agree": 12, "disagree": 0, "too_close_to_tell": 3}, "mean_difference": -0.0317, "mean_absolute_difference_as_percent_of_the_mean_size": 4.2, "mean_absolute_difference_in_changes_between_members_as_percent_of_their_mean_size": 25.8}}}, {"quantity": "the wurtzite phase's d33 with its plane clamped, in pm/V", "methods_and_checks": ["DFT, for one domain at 0 K, from structures that the learned potential PET-MAD proposed. Each functional has its own relaxations. This quantity wasn't checked against measurements in GaN."], "members": [{"member": "n = 0 (Ga48N48)", "r²SCAN+rVV10": 1.96, "r²SCAN": 1.82, "PBEsol": 1.96, "LDA": 1.98, "HSE06": 1.92}, {"member": "n = 2 (Ga44Zn2Ge2N48)", "r²SCAN+rVV10": 1.96, "r²SCAN": 1.82, "PBEsol": 1.96, "LDA": 1.99, "HSE06": 1.92}, {"member": "n = 4 (Ga40Zn4Ge4N48)", "r²SCAN+rVV10": 1.95, "r²SCAN": 1.79, "PBEsol": 1.96, "LDA": 2.0, "HSE06": 1.88}, {"member": "n = 6 (Ga36Zn6Ge6N48)", "r²SCAN+rVV10": 1.9, "r²SCAN": 1.74, "PBEsol": 1.91, "LDA": 1.96, "HSE06": 1.83}, {"member": "n = 8 (Ga32Zn8Ge8N48)", "r²SCAN+rVV10": 1.88, "r²SCAN": 1.71, "PBEsol": 1.88, "LDA": 1.93, "HSE06": 1.8}, {"member": "n = 12 (Ga24Zn12Ge12N48)", "r²SCAN+rVV10": 1.84, "r²SCAN": 1.69, "PBEsol": 1.84, "LDA": 1.88, "HSE06": 1.8}], "agreement": {"margin": 0.05, "all methods": {"on_each_member's_sign": {"agree": 6, "disagree": 0}, "on_each_pair's_order": {"agree": 5, "disagree": 0, "too_close_to_tell": 10}}, "r²SCAN against r²SCAN+rVV10": {"on_each_member's_sign": {"agree": 6, "disagree": 0}, "on_each_pair's_order": {"agree": 8, "disagree": 0, "too_close_to_tell": 7}, "mean_difference": -0.153, "mean_absolute_difference_as_percent_of_the_mean_size": 8.0, "mean_absolute_difference_in_changes_between_members_as_percent_of_their_mean_size": 24.7}, "PBEsol against r²SCAN+rVV10": {"on_each_member's_sign": {"agree": 6, "disagree": 0}, "on_each_pair's_order": {"agree": 7, "disagree": 0, "too_close_to_tell": 8}, "mean_difference": 0.00333, "mean_absolute_difference_as_percent_of_the_mean_size": 0.2, "mean_absolute_difference_in_changes_between_members_as_percent_of_their_mean_size": 9.0}, "LDA against r²SCAN+rVV10": {"on_each_member's_sign": {"agree": 6, "disagree": 0}, "on_each_pair's_order": {"agree": 6, "disagree": 0, "too_close_to_tell": 9}, "mean_difference": 0.0417, "mean_absolute_difference_as_percent_of_the_mean_size": 2.2, "mean_absolute_difference_in_changes_between_members_as_percent_of_their_mean_size": 30.3}, "HSE06 against r²SCAN+rVV10": {"on_each_member's_sign": {"agree": 6, "disagree": 0}, "on_each_pair's_order": {"agree": 8, "disagree": 0, "too_close_to_tell": 7}, "mean_difference": -0.0567, "mean_absolute_difference_as_percent_of_the_mean_size": 3.0, "mean_absolute_difference_in_changes_between_members_as_percent_of_their_mean_size": 36.0}}}, {"quantity": "the wurtzite phase's thickness coupling kt², in %", "methods_and_checks": ["DFT, for one domain at 0 K, from structures that the learned potential PET-MAD proposed. Each functional has its own relaxations. This quantity wasn't checked against measurements in GaN."], "members": [{"member": "n = 0 (Ga48N48)", "r²SCAN+rVV10": 1.6, "r²SCAN": 1.4, "PBEsol": 1.5, "LDA": 1.7, "HSE06": 1.6}, {"member": "n = 2 (Ga44Zn2Ge2N48)", "r²SCAN+rVV10": 1.6, "r²SCAN": 1.4, "PBEsol": 1.4, "LDA": 1.6, "HSE06": 1.6}, {"member": "n = 4 (Ga40Zn4Ge4N48)", "r²SCAN+rVV10": 1.5, "r²SCAN": 1.2, "PBEsol": 1.3, "LDA": 1.6, "HSE06": 1.4}, {"member": "n = 6 (Ga36Zn6Ge6N48)", "r²SCAN+rVV10": 1.4, "r²SCAN": 1.1, "PBEsol": 1.2, "LDA": 1.5, "HSE06": 1.3}, {"member": "n = 8 (Ga32Zn8Ge8N48)", "r²SCAN+rVV10": 1.3, "r²SCAN": 1.1, "PBEsol": 1.2, "LDA": 1.4, "HSE06": 1.3}, {"member": "n = 12 (Ga24Zn12Ge12N48)", "r²SCAN+rVV10": 1.3, "r²SCAN": 1.0, "PBEsol": 1.1, "LDA": 1.3, "HSE06": 1.2}], "agreement": {"margin": 0.15, "all methods": {"on_each_member's_sign": {"agree": 6, "disagree": 0}, "on_each_pair's_order": {"agree": 6, "disagree": 0, "too_close_to_tell": 9}}, "r²SCAN against r²SCAN+rVV10": {"on_each_member's_sign": {"agree": 6, "disagree": 0}, "on_each_pair's_order": {"agree": 7, "disagree": 0, "too_close_to_tell": 8}, "mean_difference": -0.25, "mean_absolute_difference_as_percent_of_the_mean_size": 17.2, "mean_absolute_difference_in_changes_between_members_as_percent_of_their_mean_size": 36.0}, "PBEsol against r²SCAN+rVV10": {"on_each_member's_sign": {"agree": 6, "disagree": 0}, "on_each_pair's_order": {"agree": 7, "disagree": 0, "too_close_to_tell": 8}, "mean_difference": -0.167, "mean_absolute_difference_as_percent_of_the_mean_size": 11.5, "mean_absolute_difference_in_changes_between_members_as_percent_of_their_mean_size": 32.0}, "LDA against r²SCAN+rVV10": {"on_each_member's_sign": {"agree": 6, "disagree": 0}, "on_each_pair's_order": {"agree": 7, "disagree": 0, "too_close_to_tell": 8}, "mean_difference": 0.0667, "mean_absolute_difference_as_percent_of_the_mean_size": 4.6, "mean_absolute_difference_in_changes_between_members_as_percent_of_their_mean_size": 32.0}, "HSE06 against r²SCAN+rVV10": {"on_each_member's_sign": {"agree": 6, "disagree": 0}, "on_each_pair's_order": {"agree": 7, "disagree": 0, "too_close_to_tell": 8}, "mean_difference": -0.05, "mean_absolute_difference_as_percent_of_the_mean_size": 3.4, "mean_absolute_difference_in_changes_between_members_as_percent_of_their_mean_size": 36.0}}}, {"quantity": "the wurtzite phase's C33, in GPa", "methods_and_checks": ["DFT, for one domain at 0 K, from structures that the learned potential PET-MAD proposed. Each functional has its own relaxations. Against measurements, the stiffness of stress-free cells in r²SCAN+rVV10 had errors of −2 to +5% (5 values) in GaN."], "members": [{"member": "n = 0 (Ga48N48)", "r²SCAN+rVV10": 404.0, "r²SCAN": 399.0, "PBEsol": 382.0, "LDA": 409.0, "HSE06": 401.0}, {"member": "n = 2 (Ga44Zn2Ge2N48)", "r²SCAN+rVV10": 399.0, "r²SCAN": 394.0, "PBEsol": 377.0, "LDA": 405.0, "HSE06": 396.0}, {"member": "n = 4 (Ga40Zn4Ge4N48)", "r²SCAN+rVV10": 388.0, "r²SCAN": 383.0, "PBEsol": 367.0, "LDA": 394.0, "HSE06": 384.0}, {"member": "n = 6 (Ga36Zn6Ge6N48)", "r²SCAN+rVV10": 382.0, "r²SCAN": 377.0, "PBEsol": 362.0, "LDA": 389.0, "HSE06": 378.0}, {"member": "n = 8 (Ga32Zn8Ge8N48)", "r²SCAN+rVV10": 381.0, "r²SCAN": 376.0, "PBEsol": 361.0, "LDA": 388.0, "HSE06": 377.0}, {"member": "n = 12 (Ga24Zn12Ge12N48)", "r²SCAN+rVV10": 377.0, "r²SCAN": 372.0, "PBEsol": 357.0, "LDA": 385.0, "HSE06": 373.0}], "agreement": {"margin": 1.5, "all methods": {"on_each_member's_sign": {"agree": 6, "disagree": 0}, "on_each_pair's_order": {"agree": 14, "disagree": 0, "too_close_to_tell": 1}}, "r²SCAN against r²SCAN+rVV10": {"on_each_member's_sign": {"agree": 6, "disagree": 0}, "on_each_pair's_order": {"agree": 14, "disagree": 0, "too_close_to_tell": 1}, "mean_difference": -5.0, "mean_absolute_difference_as_percent_of_the_mean_size": 1.3, "mean_absolute_difference_in_changes_between_members_as_percent_of_their_mean_size": 0.0}, "PBEsol against r²SCAN+rVV10": {"on_each_member's_sign": {"agree": 6, "disagree": 0}, "on_each_pair's_order": {"agree": 14, "disagree": 0, "too_close_to_tell": 1}, "mean_difference": -20.8, "mean_absolute_difference_as_percent_of_the_mean_size": 5.4, "mean_absolute_difference_in_changes_between_members_as_percent_of_their_mean_size": 8.7}, "LDA against r²SCAN+rVV10": {"on_each_member's_sign": {"agree": 6, "disagree": 0}, "on_each_pair's_order": {"agree": 14, "disagree": 0, "too_close_to_tell": 1}, "mean_difference": 6.5, "mean_absolute_difference_as_percent_of_the_mean_size": 1.7, "mean_absolute_difference_in_changes_between_members_as_percent_of_their_mean_size": 9.7}, "HSE06 against r²SCAN+rVV10": {"on_each_member's_sign": {"agree": 6, "disagree": 0}, "on_each_pair's_order": {"agree": 14, "disagree": 0, "too_close_to_tell": 1}, "mean_difference": -3.67, "mean_absolute_difference_as_percent_of_the_mean_size": 0.9, "mean_absolute_difference_in_changes_between_members_as_percent_of_their_mean_size": 4.1}}}]}